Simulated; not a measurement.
{"material": "amorphous Y₀.₉Zn₀.₁O₁.₄₅ on GaN", "family": "amorphous insulators on GaN and silicon carbide", "design": {"channel": "GaN", "host": "Y", "guest": "Zn", "share": 0.1, "nitrogen": 0}, "what": "one periodic stack of amorphous Y₀.₉Zn₀.₁O₁.₄₅ and GaN(0001), with two interfaces", "formula": "Ga120Y38Zn4H18N120O70", "method": "Quenched from the melt with the learned potential PET-MAD, and partly relaxed in r²SCAN with the channel's inner planes held. The barriers use this stack's line-up, HSE06 edges for the channel, and dielectric-dependent PBE0 edges for the vibrating glass. The channel is two mirrored halves, whose backs are capped with hydrogen and face each other across a gap.", "check_against_measurements": {"summary": "Barriers for holes were compared with 18 photoemission values from three groups, mostly of simple oxides on GaN. A change of insulator within one group's values was 0.63 eV off, against 1.03 eV for predicting no change, but among the metal oxides alone it was hardly better than predicting no change. Barriers for electrons failed the same check (1.6 eV off, no better than no change), and oxynitrides, the interface's own dipole and the other properties are unchecked.", "properties": {"barrier for holes": {"bar": "missed, with an error in a change of 0.63 eV, where 0.5 was allowed and predicting no change gives 1.03", "least_change_taken_as_resolved": "0.65 eV"}}, "failed": {"barrier for electrons": "an error in a change of 1.63 eV, against a bar of 0.50 and 1.60 for predicting no change"}}, "known_limit": "Against 12 measured cases on GaN and SiC, ten of this method's conduction edges were within about 0.8 eV, as often high as low. MgO's was about 3 eV too low, and that of an oxide of Al and Ti 1.5 eV too high. So a change in the barrier for electrons between insulators was no better than predicting none.", "caveats": ["By our own rule, a cell is partly crystallised if its cations' strongest Bragg peak is over half a perfect crystal's. Glassy ones have 0.15 to 0.4 of it, and some lie between.", "The hybrid's gaps of these glasses can miss those of real films by about 2 eV either way. Silica's is 9.9 eV against a measured 8.9 (Afanas'ev and Stesmans, 2000), and MgO's barriers on GaN are 2.3 eV for holes and 0.1 for electrons, against a measured 1.2 and 2.8 (Supardan and colleagues, 2019)."], "quench_ps": 13.8, "partly_crystallised": false, "strongest_bragg_peak_of_the_cations": 0.409, "barriers_ev": {"electrons": 1.287, "holes": 0.979}, "r2scan_gap_at_one_k_point_ev": 2.422, "largest_force_left_ev_angstrom": 0.098, "structure_from_learned_potential": {"lattice_angstrom": [[9.567, 5.524, 0.0], [-9.567, 5.524, 0.0], [0.0, 0.0, 45.681]], "sites_fractional": [["Ga", 0.003, 0.5042, 0.6067], ["Ga", 0.1641, 0.84, 0.6152], ["Ga", 0.0034, 0.0006, 0.6122], ["Ga", 0.1661, 0.3306, 0.616], ["Ga", 0.3345, 0.6697, 0.6162], ["Ga", 0.3451, 0.1751, 0.6121], ["Ga", 0.507, 0.5094, 0.614], ["Ga", 0.6733, 0.8438, 0.6163], ["Ga", 0.4921, 0.9939, 0.6169], ["Ga", 0.6714, 0.3319, 0.614], ["Ga", 0.8334, 0.6695, 0.6158], ["Ga", 0.8367, 0.1709, 0.6159], ["N", 0.1696, 0.673, 0.6006], ["N", 0.3334, 0.0008, 0.6], ["N", 0.1726, 0.1707, 0.5998], ["N", 0.3333, 0.5008, 0.6017], ["N", 0.5012, 0.8334, 0.6015], ["N", 0.5117, 0.345, 0.5994], ["N", 0.6712, 0.6759, 0.6006], ["N", 0.8378, 0.0074, 0.6001], ["N", 0.6647, 0.161, 0.6013], ["N", 0.835, 0.5025, 0.6001], ["N", 0.9974, 0.8307, 0.5993], ["N", 0.0023, 0.3358, 0.6005], ["Ga", 0.1694, 0.6698, 0.557], ["Ga", 0.3338, 0.9998, 0.5575], ["Ga", 0.1676, 0.1674, 0.5573], ["Ga", 0.3333, 0.5, 0.5583], ["Ga", 0.5008, 0.8337, 0.5584], ["Ga", 0.5017, 0.3353, 0.557], ["Ga", 0.6675, 0.6686, 0.5579], ["Ga", 0.8331, 0.0004, 0.5576], ["Ga", 0.6659, 0.1648, 0.5582], ["Ga", 0.8316, 0.5006, 0.5567], ["Ga", 0.9996, 0.8325, 0.5572], ["Ga", 0.0001, 0.3313, 0.5569], ["N", 0.0, 0.5, 0.5433], ["N", 0.1667, 0.8333, 0.5433], ["N", 0.0, 0.0, 0.5433], ["N", 0.1667, 0.3333, 0.5433], ["N", 0.3333, 0.6667, 0.5433], ["N", 0.3333, 0.1667, 0.5433], ["N", 0.5, 0.5, 0.5433], ["N", 0.6667, 0.8333, 0.5433], ["N", 0.5, 0.0, 0.5433], ["N", 0.6667, 0.3333, 0.5433], ["N", 0.8333, 0.6667, 0.5433], ["N", 0.8333, 0.1667, 0.5433], ["Ga", 0.0, 0.5, 0.5005], ["Ga", 0.1667, 0.8333, 0.5005], ["Ga", 0.0, 0.0, 0.5005], ["Ga", 0.1667, 0.3333, 0.5005], ["Ga", 0.3333, 0.6667, 0.5005], ["Ga", 0.3333, 0.1667, 0.5005], ["Ga", 0.5, 0.5, 0.5005], ["Ga", 0.6667, 0.8333, 0.5005], ["Ga", 0.5, 0.0, 0.5005], ["Ga", 0.6667, 0.3333, 0.5005], ["Ga", 0.8333, 0.6667, 0.5005], ["Ga", 0.8333, 0.1667, 0.5005], ["N", 0.1667, 0.6667, 0.4865], ["N", 0.3333, 1.0, 0.4865], ["N", 0.1667, 0.1667, 0.4865], ["N", 0.3333, 0.5, 0.4865], ["N", 0.5, 0.8333, 0.4865], ["N", 0.5, 0.3333, 0.4865], ["N", 0.6667, 0.6667, 0.4865], ["N", 0.8333, 1.0, 0.4865], ["N", 0.6667, 0.1667, 0.4865], ["N", 0.8333, 0.5, 0.4865], ["N", 0.0, 0.8333, 0.4865], ["N", 1.0, 0.3333, 0.4865], ["Ga", 0.1667, 0.6667, 0.4436], ["Ga", 0.3333, 1.0, 0.4436], ["Ga", 0.1667, 0.1667, 0.4436], ["Ga", 0.3333, 0.5, 0.4436], ["Ga", 0.5, 0.8333, 0.4436], ["Ga", 0.5, 0.3333, 0.4436], ["Ga", 0.6667, 0.6667, 0.4436], ["Ga", 0.8333, 1.0, 0.4436], ["Ga", 0.6667, 0.1667, 0.4436], ["Ga", 0.8333, 0.5, 0.4436], ["Ga", 0.0, 0.8333, 0.4436], ["Ga", 1.0, 0.3333, 0.4436], ["N", 0.0, 0.5, 0.4296], ["N", 0.1667, 0.8333, 0.4296], ["N", 0.0, 0.0, 0.4296], ["N", 0.1667, 0.3333, 0.4296], ["N", 0.3333, 0.6667, 0.4296], ["N", 0.3333, 0.1667, 0.4296], ["N", 0.5, 0.5, 0.4296], ["N", 0.6667, 0.8333, 0.4296], ["N", 0.5, 0.0, 0.4296], ["N", 0.6667, 0.3333, 0.4296], ["N", 0.8333, 0.6667, 0.4296], ["N", 0.8333, 0.1667, 0.4296], ["Ga", 0.0, 0.5, 0.3868], ["Ga", 0.1667, 0.8333, 0.3868], ["Ga", 0.0, 0.0, 0.3868], ["Ga", 0.1667, 0.3333, 0.3868], ["Ga", 0.3333, 0.6667, 0.3868], ["Ga", 0.3333, 0.1667, 0.3868], ["Ga", 0.5, 0.5, 0.3868], ["Ga", 0.6667, 0.8333, 0.3868], ["Ga", 0.5, 0.0, 0.3868], ["Ga", 0.6667, 0.3333, 0.3868], ["Ga", 0.8333, 0.6667, 0.3868], ["Ga", 0.8333, 0.1667, 0.3868], ["N", 0.1667, 0.6667, 0.3728], ["N", 0.3333, 1.0, 0.3728], ["N", 0.1667, 0.1667, 0.3728], ["N", 0.3333, 0.5, 0.3728], ["N", 0.5, 0.8333, 0.3728], ["N", 0.5, 0.3333, 0.3728], ["N", 0.6667, 0.6667, 0.3728], ["N", 0.8333, 1.0, 0.3728], ["N", 0.6667, 0.1667, 0.3728], ["N", 0.8333, 0.5, 0.3728], ["N", 0.0, 0.8333, 0.3728], ["N", 1.0, 0.3333, 0.3728], ["H", 0.3333, 1.0, 0.3504], ["H", 0.1667, 0.1667, 0.3504], ["H", 0.3333, 0.5, 0.3504], ["H", 0.5, 0.8333, 0.3504], ["H", 0.6667, 0.6667, 0.3504], ["H", 0.6667, 0.1667, 0.3504], ["H", 0.8333, 0.5, 0.3504], ["H", 0.0, 0.8333, 0.3504], ["H", 1.0, 0.3333, 0.3504], ["Ga", 0.0026, 0.5018, 0.9989], ["Ga", 0.1654, 0.8327, 0.0006], ["Ga", 0.997, 0.0004, 0.9998], ["Ga", 0.1688, 0.3325, 0.9968], ["Ga", 0.3349, 0.6658, 0.0008], ["Ga", 0.3338, 0.1641, 0.0093], ["Ga", 0.4932, 0.491, 0.9977], ["Ga", 0.6653, 0.8344, 0.9999], ["Ga", 0.5023, 0.9983, 0.0006], ["Ga", 0.6693, 0.3339, 0.9997], ["Ga", 0.8328, 0.6684, 0.9996], ["Ga", 0.8331, 0.1687, 0.998], ["N", 0.1668, 0.6667, 0.0143], ["N", 0.3342, 0.9973, 0.015], ["N", 0.1666, 0.1666, 0.0139], ["N", 0.3317, 0.4956, 0.0134], ["N", 0.5003, 0.8325, 0.015], ["N", 0.5016, 0.3321, 0.0146], ["N", 0.661, 0.6622, 0.0125], ["N", 0.8318, 0.0019, 0.0137], ["N", 0.6681, 0.1676, 0.014], ["N", 0.8354, 0.5019, 0.0135], ["N", 0.9988, 0.8347, 0.0142], ["N", 0.0027, 0.3335, 0.0124], ["Ga", 0.1664, 0.666, 0.0568], ["Ga", 0.3336, 0.9973, 0.0581], ["Ga", 0.1642, 0.1671, 0.0575], ["Ga", 0.3331, 0.499, 0.0562], ["Ga", 0.5003, 0.8329, 0.0571], ["Ga", 0.5029, 0.336, 0.0578], ["Ga", 0.6658, 0.6661, 0.056], ["Ga", 0.8326, 0.0005, 0.0564], ["Ga", 0.6676, 0.167, 0.0565], ["Ga", 0.8344, 0.5008, 0.0564], ["Ga", 0.9995, 0.8334, 0.0567], ["Ga", 0.0003, 0.3334, 0.0557], ["N", 0.0, 0.5, 0.0709], ["N", 0.1667, 0.8333, 0.0709], ["N", 0.0, 0.0, 0.0709], ["N", 0.1667, 0.3333, 0.0709], ["N", 0.3333, 0.6667, 0.0709], ["N", 0.3333, 0.1667, 0.0709], ["N", 0.5, 0.5, 0.0709], ["N", 0.6667, 0.8333, 0.0709], ["N", 0.5, 0.0, 0.0709], ["N", 0.6667, 0.3333, 0.0709], ["N", 0.8333, 0.6667, 0.0709], ["N", 0.8333, 0.1667, 0.0709], ["Ga", 0.0, 0.5, 0.1137], ["Ga", 0.1667, 0.8333, 0.1137], ["Ga", 0.0, 0.0, 0.1137], ["Ga", 0.1667, 0.3333, 0.1137], ["Ga", 0.3333, 0.6667, 0.1137], ["Ga", 0.3333, 0.1667, 0.1137], ["Ga", 0.5, 0.5, 0.1137], ["Ga", 0.6667, 0.8333, 0.1137], ["Ga", 0.5, 0.0, 0.1137], ["Ga", 0.6667, 0.3333, 0.1137], ["Ga", 0.8333, 0.6667, 0.1137], ["Ga", 0.8333, 0.1667, 0.1137], ["N", 0.1667, 0.6667, 0.1277], ["N", 0.3333, 1.0, 0.1277], ["N", 0.1667, 0.1667, 0.1277], ["N", 0.3333, 0.5, 0.1277], ["N", 0.5, 0.8333, 0.1277], ["N", 0.5, 0.3333, 0.1277], ["N", 0.6667, 0.6667, 0.1277], ["N", 0.8333, 1.0, 0.1277], ["N", 0.6667, 0.1667, 0.1277], ["N", 0.8333, 0.5, 0.1277], ["N", 0.0, 0.8333, 0.1277], ["N", 1.0, 0.3333, 0.1277], ["Ga", 0.1667, 0.6667, 0.1706], ["Ga", 0.3333, 1.0, 0.1706], ["Ga", 0.1667, 0.1667, 0.1706], ["Ga", 0.3333, 0.5, 0.1706], ["Ga", 0.5, 0.8333, 0.1706], ["Ga", 0.5, 0.3333, 0.1706], ["Ga", 0.6667, 0.6667, 0.1706], ["Ga", 0.8333, 1.0, 0.1706], ["Ga", 0.6667, 0.1667, 0.1706], ["Ga", 0.8333, 0.5, 0.1706], ["Ga", 0.0, 0.8333, 0.1706], ["Ga", 1.0, 0.3333, 0.1706], ["N", 0.0, 0.5, 0.1846], ["N", 0.1667, 0.8333, 0.1846], ["N", 0.0, 0.0, 0.1846], ["N", 0.1667, 0.3333, 0.1846], ["N", 0.3333, 0.6667, 0.1846], ["N", 0.3333, 0.1667, 0.1846], ["N", 0.5, 0.5, 0.1846], ["N", 0.6667, 0.8333, 0.1846], ["N", 0.5, 0.0, 0.1846], ["N", 0.6667, 0.3333, 0.1846], ["N", 0.8333, 0.6667, 0.1846], ["N", 0.8333, 0.1667, 0.1846], ["Ga", 0.0, 0.5, 0.2274], ["Ga", 0.1667, 0.8333, 0.2274], ["Ga", 0.0, 0.0, 0.2274], ["Ga", 0.1667, 0.3333, 0.2274], ["Ga", 0.3333, 0.6667, 0.2274], ["Ga", 0.3333, 0.1667, 0.2274], ["Ga", 0.5, 0.5, 0.2274], ["Ga", 0.6667, 0.8333, 0.2274], ["Ga", 0.5, 0.0, 0.2274], ["Ga", 0.6667, 0.3333, 0.2274], ["Ga", 0.8333, 0.6667, 0.2274], ["Ga", 0.8333, 0.1667, 0.2274], ["N", 0.1667, 0.6667, 0.2414], ["N", 0.3333, 1.0, 0.2414], ["N", 0.1667, 0.1667, 0.2414], ["N", 0.3333, 0.5, 0.2414], ["N", 0.5, 0.8333, 0.2414], ["N", 0.5, 0.3333, 0.2414], ["N", 0.6667, 0.6667, 0.2414], ["N", 0.8333, 1.0, 0.2414], ["N", 0.6667, 0.1667, 0.2414], ["N", 0.8333, 0.5, 0.2414], ["N", 0.0, 0.8333, 0.2414], ["N", 1.0, 0.3333, 0.2414], ["H", 0.3333, 1.0, 0.2638], ["H", 0.1667, 0.1667, 0.2638], ["H", 0.3333, 0.5, 0.2638], ["H", 0.5, 0.8333, 0.2638], ["H", 0.6667, 0.6667, 0.2638], ["H", 0.6667, 0.1667, 0.2638], ["H", 0.8333, 0.5, 0.2638], ["H", 0.0, 0.8333, 0.2638], ["H", 1.0, 0.3333, 0.2638], ["O", 0.5698, 0.7473, 0.722], ["Y", 0.5496, 0.3578, 0.8736], ["O", 0.8331, 0.3458, 0.9054], ["O", 0.2244, 0.9807, 0.7116], ["O", 0.9774, 0.179, 0.8955], ["Y", 0.795, 0.9024, 0.8136], ["O", 0.2248, 0.497, 0.7168], ["O", 0.5051, 0.9955, 0.961], ["O", 0.5595, 0.2235, 0.7147], ["Y", 0.1303, 0.9064, 0.8113], ["O", 0.8005, 0.2867, 0.7972], ["O", 0.7756, 0.1367, 0.7162], ["Y", 0.6822, 0.9445, 0.7447], ["O", 0.6322, 0.524, 0.7181], ["Y", 0.3274, 0.7633, 0.8155], ["O", 0.4633, 0.1881, 0.9064], ["O", 0.8876, 0.8074, 0.7113], ["Y", 0.323, 0.9858, 0.8777], ["Y", 0.6252, 0.1615, 0.9313], ["O", 0.9713, 0.9263, 0.8406], ["Zn", 0.8855, 0.0349, 0.6706], ["O", 0.5225, 0.5333, 0.6553], ["Y", 0.0648, 0.6172, 0.7478], ["O", 0.701, 0.8754, 0.6567], ["Y", 0.2037, 0.11, 0.6775], ["O", 0.3263, 0.3533, 0.8883], ["O", 0.6915, 0.3197, 0.6537], ["Y", 0.5518, 0.8501, 0.8726], ["O", 0.1639, 0.78, 0.843], ["Zn", 0.9792, 0.7393, 0.6805], ["O", 0.012, 0.5111, 0.9578], ["O", 0.4939, 0.6896, 0.9074], ["Y", 0.0415, 0.5783, 0.866], ["O", 0.2758, 0.1019, 0.8409], ["Y", 0.5815, 0.1001, 0.8116], ["O", 0.8336, 0.5146, 0.763], ["O", 0.1897, 0.585, 0.785], ["Y", 0.6263, 0.6464, 0.9344], ["O", 0.4022, 0.4626, 0.7751], ["O", 0.4774, 0.4514, 0.9577], ["O", 0.4701, 0.9705, 0.6574], ["Y", 0.6498, 0.1341, 0.6784], ["O", 0.1735, 0.3136, 0.9565], ["Y", 0.8318, 0.5092, 0.9324], ["O", 0.8292, 0.8326, 0.9096], ["Y", 0.8316, 0.0113, 0.9296], ["O", 0.2523, 0.1276, 0.765], ["Y", 0.4569, 0.3484, 0.7423], ["Y", 0.8158, 0.2169, 0.8658], ["Y", 0.3132, 0.2599, 0.9299], ["O", 0.3211, 0.798, 0.7348], ["O", 0.6737, 0.3391, 0.9598], ["O", 0.9947, 0.013, 0.96], ["Y", 0.7292, 0.4476, 0.8097], ["O", 0.6682, 0.7564, 0.8494], ["O", 0.3735, 0.6408, 0.8474], ["Y", 0.8306, 0.7272, 0.8696], ["O", 0.6851, 0.5368, 0.901], ["O", 0.7231, 0.6628, 0.7978], ["Y", 0.0545, 0.9871, 0.7397], ["O", 0.1521, 0.849, 0.655], ["O", 0.7349, 0.0405, 0.8339], ["O", 0.663, 0.8406, 0.959], ["O", 0.9976, 0.3899, 0.8439], ["O", 0.1599, 0.527, 0.9012], ["Y", 0.0259, 0.3465, 0.9295], ["Y", 0.3755, 0.6338, 0.7502], ["O", 0.5206, 0.7797, 0.7887], ["Y", 0.7918, 0.6798, 0.7529], ["O", 0.3714, 0.8577, 0.9058], ["O", 0.8532, 0.5676, 0.8472], ["O", 0.1682, 0.844, 0.9608], ["Zn", 0.4915, 0.8316, 0.9401], ["O", 0.3418, 0.6719, 0.9612], ["Y", 0.0319, 0.3587, 0.7986], ["O", 0.8151, 0.6492, 0.6557], ["Y", 0.5581, 0.3723, 0.678], ["O", 0.1712, 0.0466, 0.9031], ["Y", 0.3326, 0.2579, 0.8047], ["O", 0.3869, 0.2032, 0.6509], ["O", 0.3528, 0.3185, 0.7008], ["Y", 0.0102, 0.3031, 0.7052], ["O", 0.4559, 0.9454, 0.8467], ["Y", 0.3251, 0.4888, 0.6776], ["O", 0.5927, 0.0583, 0.7636], ["O", 0.0567, 0.6429, 0.7017], ["Y", 0.2729, 0.7997, 0.6855], ["Y", 0.202, 0.6989, 0.9332], ["O", 0.3117, 0.6603, 0.6561], ["O", 0.0299, 0.1207, 0.7064], ["Y", 0.3769, 0.0136, 0.749], ["Y", 0.026, 0.8715, 0.933], ["O", 0.0344, 0.8035, 0.7677], ["O", 0.6452, 0.2605, 0.8476], ["O", 0.8546, 0.9383, 0.7664], ["O", 0.5156, 0.4177, 0.8308], ["Zn", 0.3312, 0.5366, 0.8852], ["O", 0.974, 0.3724, 0.7475], ["O", 0.831, 0.6772, 0.9591], ["O", 0.0129, 0.9963, 0.6516], ["O", 0.8339, 0.1797, 0.9572], ["Y", 0.7406, 0.2829, 0.7504], ["Y", 0.6919, 0.7133, 0.6851], ["O", 0.5434, 0.2761, 0.7803], ["O", 0.1337, 0.2435, 0.8182], ["O", 0.1548, 0.3194, 0.6565], ["O", 0.0108, 0.6919, 0.9052], ["Y", 0.1173, 0.1477, 0.864], ["Y", 0.515, 0.6035, 0.8161], ["O", 0.8521, 0.1835, 0.6569], ["O", 0.3371, 0.9482, 0.7944], ["O", 0.6802, 0.0352, 0.9011]]}, "structure_after_r2scan": {"lattice_angstrom": [[9.567, 5.524, 0.0], [-9.567, 5.524, 0.0], [0.0, 0.0, 45.681]], "sites_fractional": [["Ga", 0.0023, 0.5026, 0.6074], ["Ga", 0.162, 0.8367, 0.6152], ["Ga", 0.0023, 0.9983, 0.6127], ["Ga", 0.1657, 0.3282, 0.6163], ["Ga", 0.332, 0.666, 0.6161], ["Ga", 0.3433, 0.1723, 0.6126], ["Ga", 0.5042, 0.5068, 0.6139], ["Ga", 0.6716, 0.8416, 0.6159], ["Ga", 0.4891, 0.9899, 0.6168], ["Ga", 0.6708, 0.3289, 0.6138], ["Ga", 0.8306, 0.6661, 0.6155], ["Ga", 0.8359, 0.1686, 0.6165], ["N", 0.1686, 0.671, 0.6004], ["N", 0.3316, 0.9987, 0.6001], ["N", 0.1714, 0.1681, 0.6], ["N", 0.3313, 0.4982, 0.6014], ["N", 0.4991, 0.8303, 0.6014], ["N", 0.5103, 0.3423, 0.5996], ["N", 0.6688, 0.6735, 0.6004], ["N", 0.8373, 0.0057, 0.6003], ["N", 0.6636, 0.1576, 0.6013], ["N", 0.834, 0.5, 0.6], ["N", 0.9956, 0.8286, 0.5994], ["N", 0.0015, 0.3339, 0.6009], ["Ga", 0.1691, 0.6695, 0.5571], ["Ga", 0.3336, 0.9997, 0.5577], ["Ga", 0.1674, 0.1671, 0.5575], ["Ga", 0.3329, 0.4997, 0.5583], ["Ga", 0.5005, 0.8333, 0.5584], ["Ga", 0.5015, 0.3351, 0.5573], ["Ga", 0.6672, 0.6683, 0.5579], ["Ga", 0.8333, 0.0004, 0.5578], ["Ga", 0.6657, 0.1641, 0.5583], ["Ga", 0.8317, 0.5005, 0.5569], ["Ga", 0.9994, 0.8324, 0.5574], ["Ga", 0.0001, 0.3311, 0.5572], ["N", 0.0, 0.5, 0.5433], ["N", 0.1667, 0.8333, 0.5433], ["N", 0.0, 0.0, 0.5433], ["N", 0.1667, 0.3333, 0.5433], ["N", 0.3333, 0.6667, 0.5433], ["N", 0.3333, 0.1667, 0.5433], ["N", 0.5, 0.5, 0.5433], ["N", 0.6667, 0.8333, 0.5433], ["N", 0.5, 0.0, 0.5433], ["N", 0.6667, 0.3333, 0.5433], ["N", 0.8333, 0.6667, 0.5433], ["N", 0.8333, 0.1667, 0.5433], ["Ga", 0.0, 0.5, 0.5005], ["Ga", 0.1667, 0.8333, 0.5005], ["Ga", 0.0, 0.0, 0.5005], ["Ga", 0.1667, 0.3333, 0.5005], ["Ga", 0.3333, 0.6667, 0.5005], ["Ga", 0.3333, 0.1667, 0.5005], ["Ga", 0.5, 0.5, 0.5005], ["Ga", 0.6667, 0.8333, 0.5005], ["Ga", 0.5, 0.0, 0.5005], ["Ga", 0.6667, 0.3333, 0.5005], ["Ga", 0.8333, 0.6667, 0.5005], ["Ga", 0.8333, 0.1667, 0.5005], ["N", 0.1667, 0.6667, 0.4865], ["N", 0.3333, 1.0, 0.4865], ["N", 0.1667, 0.1667, 0.4865], ["N", 0.3333, 0.5, 0.4865], ["N", 0.5, 0.8333, 0.4865], ["N", 0.5, 0.3333, 0.4865], ["N", 0.6667, 0.6667, 0.4865], ["N", 0.8333, 1.0, 0.4865], ["N", 0.6667, 0.1667, 0.4865], ["N", 0.8333, 0.5, 0.4865], ["N", 0.0, 0.8333, 0.4865], ["N", 1.0, 0.3333, 0.4865], ["Ga", 0.1667, 0.6667, 0.4436], ["Ga", 0.3333, 1.0, 0.4436], ["Ga", 0.1667, 0.1667, 0.4436], ["Ga", 0.3333, 0.5, 0.4436], ["Ga", 0.5, 0.8333, 0.4436], ["Ga", 0.5, 0.3333, 0.4436], ["Ga", 0.6667, 0.6667, 0.4436], ["Ga", 0.8333, 1.0, 0.4436], ["Ga", 0.6667, 0.1667, 0.4436], ["Ga", 0.8333, 0.5, 0.4436], ["Ga", 0.0, 0.8333, 0.4436], ["Ga", 1.0, 0.3333, 0.4436], ["N", 0.0, 0.5, 0.4296], ["N", 0.1667, 0.8333, 0.4296], ["N", 0.0, 0.0, 0.4296], ["N", 0.1667, 0.3333, 0.4296], ["N", 0.3333, 0.6667, 0.4296], ["N", 0.3333, 0.1667, 0.4296], ["N", 0.5, 0.5, 0.4296], ["N", 0.6667, 0.8333, 0.4296], ["N", 0.5, 0.0, 0.4296], ["N", 0.6667, 0.3333, 0.4296], ["N", 0.8333, 0.6667, 0.4296], ["N", 0.8333, 0.1667, 0.4296], ["Ga", 0.0, 0.5, 0.3868], ["Ga", 0.1667, 0.8333, 0.3868], ["Ga", 0.0, 0.0, 0.3868], ["Ga", 0.1667, 0.3333, 0.3868], ["Ga", 0.3333, 0.6667, 0.3868], ["Ga", 0.3333, 0.1667, 0.3868], ["Ga", 0.5, 0.5, 0.3868], ["Ga", 0.6667, 0.8333, 0.3868], ["Ga", 0.5, 0.0, 0.3868], ["Ga", 0.6667, 0.3333, 0.3868], ["Ga", 0.8333, 0.6667, 0.3868], ["Ga", 0.8333, 0.1667, 0.3868], ["N", 0.1667, 0.6667, 0.3728], ["N", 0.3333, 1.0, 0.3728], ["N", 0.1667, 0.1667, 0.3728], ["N", 0.3333, 0.5, 0.3728], ["N", 0.5, 0.8333, 0.3728], ["N", 0.5, 0.3333, 0.3728], ["N", 0.6667, 0.6667, 0.3728], ["N", 0.8333, 1.0, 0.3728], ["N", 0.6667, 0.1667, 0.3728], ["N", 0.8333, 0.5, 0.3728], ["N", 0.0, 0.8333, 0.3728], ["N", 1.0, 0.3333, 0.3728], ["H", 0.3333, 1.0, 0.3504], ["H", 0.1667, 0.1667, 0.3504], ["H", 0.3333, 0.5, 0.3504], ["H", 0.5, 0.8333, 0.3504], ["H", 0.6667, 0.6667, 0.3504], ["H", 0.6667, 0.1667, 0.3504], ["H", 0.8333, 0.5, 0.3504], ["H", 0.0, 0.8333, 0.3504], ["H", 1.0, 0.3333, 0.3504], ["Ga", 0.0023, 0.5019, 0.9984], ["Ga", 0.1638, 0.8316, 0.9999], ["Ga", 0.9965, 0.0001, 0.9992], ["Ga", 0.1682, 0.3331, 0.9964], ["Ga", 0.3335, 0.6668, 0.0002], ["Ga", 0.3331, 0.1644, 0.009], ["Ga", 0.4925, 0.4914, 0.9979], ["Ga", 0.6638, 0.8347, 0.9997], ["Ga", 0.5013, 0.9987, 0.0008], ["Ga", 0.6688, 0.3338, 0.0001], ["Ga", 0.8322, 0.6693, 0.9994], ["Ga", 0.8323, 0.1688, 0.9978], ["N", 0.1658, 0.6666, 0.0141], ["N", 0.3323, 0.9969, 0.0147], ["N", 0.1657, 0.1668, 0.0136], ["N", 0.3308, 0.4967, 0.0132], ["N", 0.4992, 0.8326, 0.015], ["N", 0.5011, 0.3324, 0.0147], ["N", 0.6606, 0.6631, 0.0126], ["N", 0.8314, 0.0019, 0.0134], ["N", 0.6679, 0.1675, 0.0143], ["N", 0.8357, 0.5029, 0.0134], ["N", 0.9985, 0.8352, 0.014], ["N", 0.002, 0.3336, 0.0122], ["Ga", 0.1662, 0.666, 0.0565], ["Ga", 0.3332, 0.9971, 0.0578], ["Ga", 0.1638, 0.1671, 0.0572], ["Ga", 0.3327, 0.4993, 0.0559], ["Ga", 0.5001, 0.8327, 0.057], ["Ga", 0.5028, 0.336, 0.0577], ["Ga", 0.6657, 0.6663, 0.0558], ["Ga", 0.8325, 0.0005, 0.0562], ["Ga", 0.6677, 0.1669, 0.0565], ["Ga", 0.8348, 0.5011, 0.0562], ["Ga", 0.9994, 0.8334, 0.0565], ["Ga", 0.0002, 0.3335, 0.0555], ["N", 0.0, 0.5, 0.0709], ["N", 0.1667, 0.8333, 0.0709], ["N", 0.0, 0.0, 0.0709], ["N", 0.1667, 0.3333, 0.0709], ["N", 0.3333, 0.6667, 0.0709], ["N", 0.3333, 0.1667, 0.0709], ["N", 0.5, 0.5, 0.0709], ["N", 0.6667, 0.8333, 0.0709], ["N", 0.5, 0.0, 0.0709], ["N", 0.6667, 0.3333, 0.0709], ["N", 0.8333, 0.6667, 0.0709], ["N", 0.8333, 0.1667, 0.0709], ["Ga", 0.0, 0.5, 0.1137], ["Ga", 0.1667, 0.8333, 0.1137], ["Ga", 0.0, 0.0, 0.1137], ["Ga", 0.1667, 0.3333, 0.1137], ["Ga", 0.3333, 0.6667, 0.1137], ["Ga", 0.3333, 0.1667, 0.1137], ["Ga", 0.5, 0.5, 0.1137], ["Ga", 0.6667, 0.8333, 0.1137], ["Ga", 0.5, 0.0, 0.1137], ["Ga", 0.6667, 0.3333, 0.1137], ["Ga", 0.8333, 0.6667, 0.1137], ["Ga", 0.8333, 0.1667, 0.1137], ["N", 0.1667, 0.6667, 0.1277], ["N", 0.3333, 1.0, 0.1277], ["N", 0.1667, 0.1667, 0.1277], ["N", 0.3333, 0.5, 0.1277], ["N", 0.5, 0.8333, 0.1277], ["N", 0.5, 0.3333, 0.1277], ["N", 0.6667, 0.6667, 0.1277], ["N", 0.8333, 1.0, 0.1277], ["N", 0.6667, 0.1667, 0.1277], ["N", 0.8333, 0.5, 0.1277], ["N", 0.0, 0.8333, 0.1277], ["N", 1.0, 0.3333, 0.1277], ["Ga", 0.1667, 0.6667, 0.1706], ["Ga", 0.3333, 1.0, 0.1706], ["Ga", 0.1667, 0.1667, 0.1706], ["Ga", 0.3333, 0.5, 0.1706], ["Ga", 0.5, 0.8333, 0.1706], ["Ga", 0.5, 0.3333, 0.1706], ["Ga", 0.6667, 0.6667, 0.1706], ["Ga", 0.8333, 1.0, 0.1706], ["Ga", 0.6667, 0.1667, 0.1706], ["Ga", 0.8333, 0.5, 0.1706], ["Ga", 0.0, 0.8333, 0.1706], ["Ga", 1.0, 0.3333, 0.1706], ["N", 0.0, 0.5, 0.1846], ["N", 0.1667, 0.8333, 0.1846], ["N", 0.0, 0.0, 0.1846], ["N", 0.1667, 0.3333, 0.1846], ["N", 0.3333, 0.6667, 0.1846], ["N", 0.3333, 0.1667, 0.1846], ["N", 0.5, 0.5, 0.1846], ["N", 0.6667, 0.8333, 0.1846], ["N", 0.5, 0.0, 0.1846], ["N", 0.6667, 0.3333, 0.1846], ["N", 0.8333, 0.6667, 0.1846], ["N", 0.8333, 0.1667, 0.1846], ["Ga", 0.0, 0.5, 0.2274], ["Ga", 0.1667, 0.8333, 0.2274], ["Ga", 0.0, 0.0, 0.2274], ["Ga", 0.1667, 0.3333, 0.2274], ["Ga", 0.3333, 0.6667, 0.2274], ["Ga", 0.3333, 0.1667, 0.2274], ["Ga", 0.5, 0.5, 0.2274], ["Ga", 0.6667, 0.8333, 0.2274], ["Ga", 0.5, 0.0, 0.2274], ["Ga", 0.6667, 0.3333, 0.2274], ["Ga", 0.8333, 0.6667, 0.2274], ["Ga", 0.8333, 0.1667, 0.2274], ["N", 0.1667, 0.6667, 0.2414], ["N", 0.3333, 1.0, 0.2414], ["N", 0.1667, 0.1667, 0.2414], ["N", 0.3333, 0.5, 0.2414], ["N", 0.5, 0.8333, 0.2414], ["N", 0.5, 0.3333, 0.2414], ["N", 0.6667, 0.6667, 0.2414], ["N", 0.8333, 1.0, 0.2414], ["N", 0.6667, 0.1667, 0.2414], ["N", 0.8333, 0.5, 0.2414], ["N", 0.0, 0.8333, 0.2414], ["N", 1.0, 0.3333, 0.2414], ["H", 0.3333, 1.0, 0.2638], ["H", 0.1667, 0.1667, 0.2638], ["H", 0.3333, 0.5, 0.2638], ["H", 0.5, 0.8333, 0.2638], ["H", 0.6667, 0.6667, 0.2638], ["H", 0.6667, 0.1667, 0.2638], ["H", 0.8333, 0.5, 0.2638], ["H", 0.0, 0.8333, 0.2638], ["H", 1.0, 0.3333, 0.2638], ["O", 0.5355, 0.7208, 0.7185], ["Y", 0.5721, 0.3673, 0.8727], ["O", 0.8268, 0.3445, 0.9039], ["O", 0.2161, 0.9809, 0.7127], ["O", 0.967, 0.1703, 0.8952], ["Y", 0.7808, 0.8816, 0.8132], ["O", 0.1992, 0.4832, 0.7162], ["O", 0.5035, 0.9998, 0.9613], ["O", 0.5641, 0.2258, 0.7134], ["Y", 0.1163, 0.8907, 0.8094], ["O", 0.7738, 0.2625, 0.7986], ["O", 0.7561, 0.1081, 0.7162], ["Y", 0.6516, 0.9118, 0.7445], ["O", 0.6313, 0.5224, 0.7168], ["Y", 0.2944, 0.7276, 0.8164], ["O", 0.4717, 0.2049, 0.9083], ["O", 0.8742, 0.8003, 0.7102], ["Y", 0.3553, 0.0178, 0.8776], ["Y", 0.6258, 0.1628, 0.9316], ["O", 0.9576, 0.9096, 0.8398], ["Zn", 0.8782, 0.0244, 0.6715], ["O", 0.5137, 0.5273, 0.655], ["Y", 0.0489, 0.5944, 0.7464], ["O", 0.6959, 0.8717, 0.6562], ["Y", 0.2003, 0.1133, 0.6786], ["O", 0.3113, 0.3444, 0.8874], ["O", 0.6885, 0.3131, 0.6533], ["Y", 0.5415, 0.8344, 0.8713], ["O", 0.1082, 0.7194, 0.8358], ["Zn", 0.9692, 0.7337, 0.6798], ["O", 0.0098, 0.508, 0.9573], ["O", 0.4821, 0.6829, 0.9074], ["Y", 0.0051, 0.5467, 0.8666], ["O", 0.2589, 0.0811, 0.8403], ["Y", 0.5562, 0.067, 0.812], ["O", 0.8081, 0.4865, 0.7616], ["O", 0.1717, 0.5556, 0.7833], ["Y", 0.6203, 0.6465, 0.9347], ["O", 0.3903, 0.4414, 0.7741], ["O", 0.4754, 0.4526, 0.9582], ["O", 0.4623, 0.963, 0.6571], ["Y", 0.6418, 0.1246, 0.6783], ["O", 0.1701, 0.3136, 0.9561], ["Y", 0.8278, 0.509, 0.9333], ["O", 0.8271, 0.8324, 0.9084], ["Y", 0.8265, 0.0068, 0.9295], ["O", 0.2075, 0.0709, 0.7722], ["Y", 0.4704, 0.3491, 0.7413], ["Y", 0.7971, 0.1929, 0.8659], ["Y", 0.3149, 0.2625, 0.9287], ["O", 0.2991, 0.7774, 0.735], ["O", 0.6743, 0.3376, 0.9605], ["O", 0.992, 0.0088, 0.9594], ["Y", 0.7082, 0.4281, 0.8071], ["O", 0.6574, 0.7355, 0.8489], ["O", 0.3665, 0.6216, 0.8467], ["Y", 0.8258, 0.7176, 0.8697], ["O", 0.6818, 0.5391, 0.9033], ["O", 0.7118, 0.6408, 0.7971], ["Y", 0.0372, 0.9715, 0.7395], ["O", 0.1446, 0.8372, 0.6549], ["O", 0.7117, 0.0122, 0.8346], ["O", 0.6578, 0.8412, 0.959], ["O", 0.9733, 0.3674, 0.8433], ["O", 0.1481, 0.5215, 0.8997], ["Y", 0.0218, 0.3423, 0.9288], ["Y", 0.3527, 0.6082, 0.7506], ["O", 0.5063, 0.7549, 0.7865], ["Y", 0.7878, 0.6677, 0.7522], ["O", 0.3685, 0.8661, 0.9063], ["O", 0.7946, 0.5151, 0.8512], ["O", 0.1593, 0.8353, 0.9602], ["Zn", 0.4872, 0.8367, 0.9392], ["O", 0.3369, 0.6768, 0.9607], ["Y", 0.0119, 0.3371, 0.7986], ["O", 0.8045, 0.6412, 0.6551], ["Y", 0.5574, 0.3694, 0.6769], ["O", 0.1777, 0.0483, 0.903], ["Y", 0.3158, 0.2389, 0.8043], ["O", 0.3822, 0.1993, 0.6514], ["O", 0.3519, 0.3177, 0.7021], ["Y", 0.9947, 0.2889, 0.7044], ["O", 0.426, 0.9089, 0.8462], ["Y", 0.3203, 0.4857, 0.6792], ["O", 0.5703, 0.033, 0.7632], ["O", 0.0428, 0.6323, 0.7007], ["Y", 0.2618, 0.7859, 0.6856], ["Y", 0.1984, 0.6974, 0.9309], ["O", 0.3021, 0.6502, 0.6558], ["O", 0.0236, 0.1141, 0.7069], ["Y", 0.352, 0.9888, 0.7508], ["Y", 0.0264, 0.8718, 0.9314], ["O", 0.0174, 0.7771, 0.765], ["O", 0.5967, 0.1996, 0.8528], ["O", 0.8309, 0.9112, 0.7654], ["O", 0.5043, 0.3964, 0.8299], ["Zn", 0.3209, 0.5269, 0.885], ["O", 0.9538, 0.3474, 0.7476], ["O", 0.8276, 0.6781, 0.9591], ["O", 0.0111, 0.9938, 0.652], ["O", 0.8318, 0.1788, 0.9569], ["Y", 0.7232, 0.2534, 0.7504], ["Y", 0.6797, 0.7054, 0.6844], ["O", 0.517, 0.2473, 0.7795], ["O", 0.1199, 0.2313, 0.8187], ["O", 0.1575, 0.314, 0.6568], ["O", 0.9981, 0.685, 0.9041], ["Y", 0.1105, 0.1372, 0.864], ["Y", 0.5024, 0.5837, 0.8154], ["O", 0.8499, 0.1787, 0.6577], ["O", 0.3204, 0.9167, 0.7951], ["O", 0.6685, 0.0236, 0.9014]]}, "definitions": "The barrier for holes is the channel's valence edge less the insulator's, and that for electrons is the insulator's conduction edge less the channel's. By our own rule, the glass's valence edge passes over one filled level for every 20 anions, which in oxides usually puts it 0.2 to 0.7 eV under the highest, and with nitrogen can put it further. Its conduction edge passes over up to as many empty levels that are spread over fewer than ten atoms.", "run_times": ["r²SCAN and HSE06 on the channel's crystal (4 atoms): 11 s on 16 vCPUs (Intel Xeon).", "melt, quench and vibrations of the glass with PET-MAD, 6 runs (98 atoms): 1,544 to 2,130 s each on 4 vCPUs (AMD EPYC).", "r²SCAN relaxation of the glass in the DFT code, 6 runs (98 atoms): 142 to 667 s each on 16 vCPUs (Intel Xeon).", "levels of the glass in the DFT code, once with HSE06 and twice with dielectric-dependent PBE0, 6 runs (98 atoms): 354 to 741 s each on 16 vCPUs (Intel Xeon).", "melt and quench of the insulator on the channel with PET-MAD, 10 runs (280 atoms): 936 to 2,673 s each on 16 vCPUs (AMD EPYC, Intel Xeon).", "r²SCAN relaxation of the stack in the DFT code, 10 runs (370 atoms): 285 to 1,100 s each on 16 vCPUs (Intel Xeon)."]}